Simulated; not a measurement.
{"formula": "Rb5TaS4F2", "space_group": "Amm2", "property": "relaxed structure and formation energy", "method": {"name": "r²SCAN+rVV10", "program": "dft"}, "notes": ["A learned potential took the relaxation's first steps, and DFT finished it. No distortion of lower symmetry was looked for, except any that an order of spins or orbitals brings, so the crystal may be unstable against one.", "The values with spin–orbit coupling rest on a further run, with no atom moved. All the others leave it out.", "The hull is built from a list of measured and predicted phases of these elements, in the same method. Most of those were relaxed by a learned potential and then loosely by DFT, which in a few left the potential's cell as it was.", "In our tests the cohesive energies of 22 transition metals missed by 0.4 eV per atom on average, and a compound carries its elements' errors in proportion.", "A label such as Rb1 counts that element's sites, in the structure's order.", "The formation energy is relative to bcc Rb, bcc Ta, orthorhombic S₈ and F₂ molecules.", "Our list of phases has no other structure of this formula, so none was compared.", "The gap in r²SCAN+rVV10 is typically 20 to 30% too narrow, by our tests."], "structure": {"cell": {"a": 8.475, "b": 12.15, "c": 7.314}, "sites": [["Rb", "2a", 0, 0, 0], ["Rb", "8f", 0.2251, 0.2039, 0.3928], ["Ta", "2b", 0.5, 0, 0.8832], ["S", "4c", 0.2793, 0, 0.7039], ["S", "4e", 0.5, 0.1481, 0.0726], ["F", "4d", 0, 0.2054, 0.1263]], "relaxed_in": "r²SCAN+rVV10", "before_relaxation": {"source": "a calculated one from the Alexandria database", "space_group": "Amm2", "cell": {"a": 8.63, "b": 12.509, "c": 7.456}, "sites": [["Rb", "2a", 0, 0, 0], ["Rb", "8f", 0.2281, 0.2031, 0.4056], ["Ta", "2b", 0.5, 0, 0.8905], ["S", "4c", 0.2828, 0, 0.7128], ["S", "4e", 0.5, 0.1453, 0.0775], ["F", "4d", 0, 0.201, 0.1401]]}}, "values": {"formation_energy_eV_per_atom": -1.905, "energy_above_hull_meV_per_atom": 67, "cohesive_energy_eV_per_atom": 4.12, "band_gap_eV": 3.37, "gap_is_direct": true, "least_direct_gap_eV": 3.37, "density_g_per_cm3": 3.42, "volume_Å3_per_atom": 31.38, "magnetic_order": "none", "formation_energy_with_spin_orbit_eV_per_atom": -1.904, "band_gap_with_spin_orbit_eV": 3.34, "least_direct_gap_with_spin_orbit_eV": 3.34, "dimensions_of_bonding": 3, "is_polar": true, "nearest_neighbours_Å": {"Ta–S": 2.27, "Rb–F": 2.66}, "neighbours": {"Rb1": "2 F at 2.66 Å (139° apart) and 2 S at 3.21 Å [RbF₂S₂, with angles of 95, 104 and 139°]", "Rb2": "2 F at 2.73 and 2.79 Å (88° apart), 4 S (3 at 3.22 to 3.40 and 1 at 3.88 Å) and 3 Rb at 3.82 Å", "Ta": "4 S (2 at 2.27 and 2 at 2.28 Å) [TaS₄ tetrahedron]", "S1": "1 Ta at 2.28 Å and 5 Rb (1 at 3.21, 2 at 3.40 and 2 at 3.88 Å)", "S2": "1 Ta at 2.27 Å and 4 Rb (2 at 3.22 and 2 at 3.37 Å)", "F": "5 Rb (1 at 2.66, 2 at 2.73 and 2 at 2.79 Å)"}, "lowest_mixture_of_other_formulas": [{"formula": "Rb3TaS4", "space_group": "Pnma", "share_of_atoms": 0.667, "formation_energy_eV_per_atom": -1.5, "structure_is_from": "the Materials Project"}, {"formula": "RbF", "space_group": "Fm-3m", "share_of_atoms": 0.333, "formation_energy_eV_per_atom": -2.916, "structure_is_from": "the Materials Project"}], "energy_above_that_mixture_meV_per_atom": 67}, "notes_on_the_results": {"notes": ["No moments survive from a start with parallel spins.", "The band gap is direct, at the zone-boundary point k = (0.5, 1, 0). Here k is in the reciprocal axes of the conventional cell."], "on_the_method": {"known_error": "On compounds with a large volume per atom in our tests, it missed measured formation enthalpies by 0.06 eV per atom and volumes by 1.7% on average. Its competing phases and elements may have used any of our builds. Put on one zero, their energies agreed within 0.13 meV per atom in nine of ten, but about one magnetic run in fifty ended in another state."}}, "run_times": {"relaxation_and_ground_state": ["The learned potential PET-MAD, first guess at the structure, which DFT may not use (12 atoms): 15 s on 4 vCPUs (AMD EPYC).", "r²SCAN+rVV10 single point, 3 runs (12 atoms): from 9 s (16 k-points) to 46 s (36 k-points, spin-polarised) on 4 vCPUs (Intel Xeon), summing to 91 s.", "r²SCAN+rVV10 relaxation (12 atoms, 36 k-points, 6 steps): 11 s on 16 vCPUs (Intel Xeon).", "r²SCAN+rVV10 single point with band energies (12 atoms, 36 k-points, bands at 44 k-points): 15 s on 16 vCPUs (Intel Xeon).", "r²SCAN+rVV10 single point with band energies (12 atoms, 36 k-points, bands at 4 k-points): 21 s on 4 vCPUs (Intel Xeon).", "r²SCAN+rVV10+SOC single point with band energies (12 atoms, 16 k-points, bands at 10 k-points): 15 s on 16 vCPUs (Intel Xeon).", "Together these used 19 vCPU-minutes."]}}